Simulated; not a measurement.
{"formula": "Ba2InTaO6", "space_group": "Fm-3m", "property": "refractive index and optical absorption", "method": {"name": "r²SCAN by independent particles, moved to HSE06's gap, without excitons, local fields, phonons or spin–orbit coupling", "program": "dft", "known_error": "In our tests on 54 crystals with direct gaps over 1.2 eV, it missed the refractive index measured below the gap by 3% on average, while Abbe numbers were about a quarter too high, and absorption near the edge was often only half the measured."}, "notes": ["The onsets share the error of HSE06's gap. In our tests on 35 oxides of early transition metals to which it gave over 4 eV, HSE06's gap was always wider than the measured one, mostly an edge of absorption, by 1.0 eV on average.", "The remaining notes are on the crystal's structure and ground state.", "In a wide-gap oxide of Ti, V, Nb, Ta, Mo or W, the gap in r²SCAN is typically 0 to 15% below the measured edge of absorption, by our tests."], "caution": "Some of these results are doubtful; see the notes after them.", "structure": {"cell": {"a": 8.305}, "sites": [["Ba", "8c", 0.25, 0.25, 0.25], ["In", "4a", 0, 0, 0], ["Ta", "4b", 0.5, 0.5, 0.5], ["O", "24e", 0.2604, 0, 0]], "relaxed_in": "r²SCAN", "starting_structure": "a calculated one from the Materials Project"}, "values": {"refractive_index_at_long_wavelengths": 2.02, "electronic_permittivity": 4.08, "refractive_index_at_589_nm": 2.06, "abbe_number": 40, "onset_of_direct_absorption_at_1_per_μm_eV": 5.99, "onset_above_band_gap_eV": 0.08, "onset_of_direct_absorption_at_10_per_μm_eV": 6.25, "direct_absorption_at_589_nm_per_μm": 0, "efficiency_of_an_ideal_solar_cell_0.5_μm_thick_by_direct_absorption_percent": 0.0}, "ground_state": {"method": "r²SCAN", "program": "dft", "energy_above_hull_meV_per_atom": 0, "magnetic_order": "none"}, "notes_on_the_results": {"notes": ["Every transition is moved up by 1.09 eV, which makes the least direct gap 5.93 eV, as in HSE06. That is also its band gap, to within 0.02 eV.", "The transition across r²SCAN's least direct gap, at X, is forbidden or nearly so: its Kane energy 2|p|²/m is under 0.01 eV. The first transition at that point whose mean Kane energy is 1 eV or more lies 0.81 eV higher.", "Up to 13 eV, the mean ε₂, smoothed, has peaks of 8.5 at 7.1 eV, 4.5 at 11.6 eV and 3.8 at 12.6 eV.", "Spin–orbit coupling, which is left out, narrows the least direct gap by 0.09 eV, and may move the onsets by as much."]}, "run_times": {"this_property": ["HSE06 single point with band energies (10 atoms, 4×4×4 k-mesh, bands at 1 k-point): 18 s on 16 vCPUs (AMD EPYC).", "r²SCAN single point with independent-particle optics, 2 runs (10 atoms, 5×5×5 k-mesh): 7 s (1 k-point for the optics, 35 empty bands) and 89 s (46 empty bands) on 4 vCPUs (AMD EPYC).", "Together these used 11 vCPU-minutes."]}}